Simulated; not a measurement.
{"formula": "Mg2AgAu", "space_group": "Fm-3m", "property": "relaxed structure and formation energy", "method": {"name": "r²SCAN", "program": "dft", "known_error": "On alloys and other crystals with few anions or none in our tests, it missed measured formation enthalpies by 0.05 eV per atom and volumes by 1.5% on average. Its competing phases and elements may have used any of our builds. Put on one zero, their energies agreed within 0.13 meV per atom in nine of ten, but about one magnetic run in fifty ended in another state."}, "notes": ["The values with spin–orbit coupling rest on a further run, with no atom moved. All the others leave it out.", "The hull is built from a list of measured and predicted phases of these elements, in the same method. Most of those were relaxed by a learned potential and then loosely by DFT, which in a few left the potential's cell as it was.", "In our tests the cohesive energies of 22 transition metals missed by 0.4 eV per atom on average, and a compound carries its elements' errors in proportion.", "The states at the Fermi level are averaged over about 0.1 eV.", "The formation energy is relative to hcp Mg, fcc Ag and fcc Au.", "Our list of phases has no other structure of this formula, so none was compared.", "The relaxed crystal is itself among the listed phases, one from the Materials Project."], "values": {"formation_energy_eV_per_atom": -0.433, "energy_above_hull_meV_per_atom": 0, "cohesive_energy_eV_per_atom": 2.86, "band_gap_eV": 0.0, "states_at_fermi_level_per_eV_per_atom": 0.26, "unenhanced_sommerfeld_coefficient_mJ_per_K2_per_mol_of_atoms": 0.61, "density_g_per_cm3": 8.31, "volume_Å3_per_atom": 17.65, "magnetic_order": "none", "formation_energy_with_spin_orbit_eV_per_atom": -0.441, "band_gap_with_spin_orbit_eV": 0.0, "states_at_fermi_level_with_spin_orbit_per_eV_per_atom": 0.26, "dimensions_of_bonding": 3, "is_polar": false, "nearest_neighbours_Å": {"Mg–Ag": 2.84, "Mg–Au": 2.84}, "neighbours": {"Mg": "4 Au at 2.84 Å, 4 Ag at 2.84 Å and 6 Mg at 3.28 Å", "Ag": "8 Mg at 2.84 Å and 6 Au at 3.28 Å", "Au": "8 Mg at 2.84 Å and 6 Ag at 3.28 Å"}, "lowest_mixture_of_other_formulas": [{"formula": "Mg3AgAu2", "space_group": "P-3m1", "share_of_atoms": 0.5, "formation_energy_eV_per_atom": -0.493, "structure_is_from": "Alexandria"}, {"formula": "Mg3Ag2Au", "space_group": "P-3m1", "share_of_atoms": 0.5, "formation_energy_eV_per_atom": -0.359, "structure_is_from": "Alexandria"}], "energy_above_that_mixture_meV_per_atom": -7}, "structure": {"cell": {"a": 6.56}, "sites": [["Mg", "8c", 0.25, 0.25, 0.25], ["Ag", "4a", 0, 0, 0], ["Au", "4b", 0.5, 0.5, 0.5]], "relaxed_in": "r²SCAN", "before_relaxation": {"source": "a calculated one from the Open Quantum Materials Database", "space_group": "I4/mmm", "cell": {"a": 4.358, "c": 7.425}, "sites": [["Mg", "4d", 0, 0.5, 0.25], ["Ag", "2a", 0, 0, 0], ["Au", "2b", 0, 0, 0.5]]}}, "notes_on_the_results": {"notes": ["DFT reaches this structure both by itself and after a learned potential has taken the relaxation's first steps. No distortion of lower symmetry was looked for, except any that an order of spins or orbitals brings, so the crystal may be unstable against one.", "The crystal's relaxation began in space group I4/mmm with 4 atoms in the primitive cell, and ended within 0.03 Å of the higher symmetry of space group Fm-3m.", "No lower state came from starting with parallel spins."]}, "run_times": {"relaxation_and_ground_state": ["The learned potential PET-MAD, first guess at the structure, which DFT may not use (4 atoms): 9 s on 4 vCPUs (AMD EPYC).", "r²SCAN single point, 5 runs (4 atoms): from 6 s (432 k-points, light settings) to 8 s (432 k-points, spin-polarised, light settings) on 4 vCPUs (Intel Xeon), summing to 36 s.", "r²SCAN relaxation, 3 runs (4 atoms): from 5 s (200 k-points, 2 steps) to 24 s (8×8×8 k-mesh, 9 steps) on 4 vCPUs (Intel Xeon), summing to 40 s.", "r²SCAN relaxation (4 atoms, 14×14×14 k-mesh, 5 steps): 9 s on 16 vCPUs (Intel Xeon).", "r²SCAN single point with band energies (4 atoms, 600 k-points, bands at 248 k-points): 15 s on 4 vCPUs (Intel Xeon).", "r²SCAN single point with density of states (4 atoms, 2,025 k-points): 18 s on 4 vCPUs (Intel Xeon).", "r²SCAN+SOC single point with density of states (4 atoms, 2,025 k-points): 32 s on 16 vCPUs (Intel Xeon).", "Together these used 19 vCPU-minutes."]}}